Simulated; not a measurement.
{"formula": "CsK2Bi2Br9", "space_group": "P321", "property": "effective masses", "method": {"name": "r²SCAN+rVV10 without spin–orbit coupling or phonons, as the bare bands' conductivity masses, averaged over each edge's carriers at 300 K", "program": "The DFT code and BoltzTraP2 26.3.1", "known_error": "Without spin–orbit coupling, masses in compounds of Tl, Pb, Bi, Po or At can be far off, and in our tests on two lead chalcogenides were about four times the measured ones or more."}, "notes": ["A carrier's mass is the harmonic mean over directions.", "The distance to the next band is the least at one k-point, among the states within 0.1 eV of the edge.", "Spin–orbit coupling on its heavy atoms can change the masses markedly.", "Coordinates of k are in the reciprocal axes of the conventional cell.", "The remaining notes are on the crystal's structure and ground state.", "Without spin–orbit coupling, the gap in r²SCAN+rVV10 of a compound of Pb, Bi or Po can be far wider than the real one, as it is in PbTe and Bi₂Te₃.", "With spin–orbit coupling a gap in r²SCAN+rVV10 is usually too narrow, so it needn't be nearer the real one than the gap without."], "caution": "Some of these results are doubtful; see the notes after them.", "structure": {"cell": {"a": 7.822, "c": 9.803}, "sites": [["Cs", "1a", 0, 0, 0], ["K", "2d", "1/3", "2/3", 0.3685], ["Bi", "2d", "1/3", "2/3", 0.8087], ["Br", "3e", 0.4787, 0, 0], ["Br", "6g", 0.1458, 0.8166, 0.6561]], "relaxed_in": "r²SCAN+rVV10", "starting_structure": "a calculated one, made by putting other elements into a structure from the Materials Project or the Crystallography Open Database and relaxing it with the learned potential PET-OMat"}, "values": {"electron_mass_mₑ": 0.44, "electron_masses_by_direction_mₑ": {"in the ab plane": 0.42, "along c": 0.48}, "electron_density_of_states_mass_mₑ": 0.66, "effective_density_of_conduction_states_at_300_K_per_cm3": 1.4e+19, "conduction_bottom_at": "Γ", "distance_to_the_next_conduction_band_eV": 0.26, "hole_mass_mₑ": 1.1, "hole_masses_by_direction_mₑ": {"in the ab plane": 2.7, "along c": 0.5}, "hole_density_of_states_mass_mₑ": 2.6, "effective_density_of_valence_states_at_300_K_per_cm3": 1.1e+20, "valence_top_at": "Γ", "distance_to_the_next_valence_band_eV": 0.59}, "ground_state": {"method": "r²SCAN+rVV10", "program": "dft", "energy_above_hull_meV_per_atom": 48, "magnetic_order": "none"}, "notes_on_the_results": {"notes": ["With spin–orbit coupling the conduction bottom is at a point near k = (0, 0, 0.46), so the electrons' masses may differ from these.", "The remaining notes are on the crystal's structure and ground state.", "The crystal's relaxation moved far from the starting structure."]}, "run_times": {"this_property": ["r²SCAN+rVV10 single point with band energies, 5 runs (14 atoms, 18 k-points): from 7 s (bands at 20 k-points) to 56 s (bands at 320 k-points) on 16 vCPUs (Intel Xeon), summing to 2.9 min.", "r²SCAN+rVV10 single point with band energies (14 atoms, 18 k-points, bands at 1 k-point): 15 s on 4 vCPUs (Intel Xeon).", "BoltzTraP2, band interpolation and Boltzmann transport (14 atoms, 5 bands, 323 irreducible k-points): 4 s on 4 vCPUs (AMD EPYC).", "Together these used 48 vCPU-minutes."]}}